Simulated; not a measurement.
{"formula": "HfRh5Ge", "space_group": "P4/mmm", "property": "Bader charges", "method": {"name": "r²SCAN, with Bader's analysis of the density", "program": "our DFT code", "known_error": "In our tests on over 100 crystals, our DFT code's and VASP's mean charges of an element differed by 0.01 e in the median, and by about 0.3 e at most, in perchlorates, where our DFT code's match a calculation with all the electrons."}, "notes": ["Sites are numbered by element in the order of the structure's list, and are given only where an element's atoms differ by 0.05 e or more.", "A Bader charge is not an oxidation state: in a salt it's usually smaller, and in an alloy it also counts how the atoms share the space.", "Our own script averages the atoms' charges, and gives any maximum of the density on a bond between two like atoms of a non-metal or metalloid to those atoms.", "Electrons between the atoms, as in an electride, count as an atom's unless the density has a maximum there.", "The values leave out spin–orbit coupling."], "values": {"mean_charges_e": {"Hf": 1.79, "Rh": -0.44, "Ge": 0.39}, "charges_of_unlike_sites_e": {"Rh1": -0.49, "Rh2": -0.42}, "mean_basin_volumes_Å3": {"Hf": 11.8, "Rh": 16.6, "Ge": 12.0}}, "structure": {"cell": {"a": 4.004, "c": 6.659}, "sites": [["Hf", "1a", 0, 0, 0], ["Rh", "1c", 0.5, 0.5, 0], ["Rh", "4i", 0, 0.5, 0.2843], ["Ge", "1d", 0.5, 0.5, 0.5]], "relaxed_in": "r²SCAN", "starting_structure": "a calculated one from the Alexandria database"}, "ground_state": {"method": "r²SCAN", "program": "our DFT code", "energy_above_hull_meV_per_atom": 78, "magnetic_order": "none"}, "run_times": {"this_property": ["Our DFT code, r²SCAN single point with Bader charges (7 atoms, 810 k-points): 31 s on 4 vCPUs (Intel Xeon)."]}}